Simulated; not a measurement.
{"formula": "CdZn3Te4", "space_group": "P-43m", "property": "orbital make-up of the electronic states", "method": {"name": "r²SCAN+rVV10, with Löwdin's projections of the states", "program": "our DFT code", "known_error": "In our tests on 61 crystals, our DFT code and VASP agreed within 0.05 eV on a centre and 1 point on a share nine times in ten, but another choice of orbitals often changes a share by 10 to 60% of itself, and typically moves a centre by 0.1 eV, or by 0.3 for an early metal's d and 0.7 for a metal's p."}, "notes": ["Our DFT code projects the states on free atoms' orbitals, made orthogonal by Löwdin's method, and our own script averages over energy, so counts and shares are approximate.", "A shell's centre is the mean energy of the middle 80% of its filled states, over all its element's atoms, and its marks are the means around their 10% and 90% points. Its count includes its share of the bonds, so a formally empty shell has one too.", "In our tests against measurement (in arXiv:1505.05245 and arXiv:2007.11150), r²SCAN put the d states of Zn and Cd 1.6 to 3.2 eV too high.", "Energies are from the valence-band top, and states are counted down to −17 eV. A shell may have gaps between its marks, so its centre is a mean and needn't be a level. Weight in a distant band can pull a mark far out, and the centre too.", "The shares of the highest filled and the lowest empty state are means over any states that are degenerate with them. Those within 0.3 eV can differ, since a flatter band nearby can outweigh that state.", "These states are calculated without spin–orbit coupling, which would split Te 5p.", "The remaining notes are on the crystal's structure and ground state.", "The gap in r²SCAN+rVV10 is typically 20 to 30% too narrow, by our tests.", "With spin–orbit coupling a gap in r²SCAN+rVV10 is usually too narrow, so it needn't be nearer the real one than the gap without."], "caution": "Some of these results are doubtful; see the notes after them.", "structure": {"cell": {"a": 6.192}, "sites": [["Cd", "1a", 0, 0, 0], ["Zn", "3c", 0, 0.5, 0.5], ["Te", "4e", 0.2598, 0.2598, 0.2598]], "relaxed_in": "r²SCAN+rVV10", "starting_structure": "an ordered model of a disordered alloy, made by putting other elements into a structure from the Materials Project or the Crystallography Open Database and relaxing it with the learned potential PET-OMat"}, "values": {"filled_shells": {"Cd 4d": {"electrons_per_atom": 10.0, "centre_eV": -8.4, "lower_mark_eV": -8.5, "upper_mark_eV": -8.3}, "Zn 3d": {"electrons_per_atom": 10.0, "centre_eV": -6.88, "lower_mark_eV": -7.0, "upper_mark_eV": -6.7}, "Te 5s": {"electrons_per_atom": 1.9, "centre_eV": -11.09, "lower_mark_eV": -11.6, "upper_mark_eV": -7.8}, "Te 5p": {"electrons_per_atom": 5.1, "centre_eV": -2.35, "lower_mark_eV": -5.0, "upper_mark_eV": -0.8}}, "shares_within_0.3_eV_of_the_valence_band_top_percent": {"Te 5p": 92, "Zn 3d": 3, "Cd 4d": 1, "the rest": 4}, "shares_within_0.3_eV_of_the_conduction_band_bottom_percent": {"Te 5s": 26, "Te 5p": 9, "the rest": 64}, "shares_of_the_highest_filled_state_percent": {"Te 5p": 93, "Zn 3d": 3, "Cd 4d": 1, "the rest": 2}, "shares_of_the_lowest_empty_state_percent": {"Te 5s": 31, "Te 5p": 1, "the rest": 68}}, "ground_state": {"method": "r²SCAN+rVV10", "program": "our DFT code", "energy_above_hull_meV_per_atom": 11, "magnetic_order": "none"}, "notes_on_the_results": {"notes": ["At the conduction-band bottom the band is so light that few k-points lie near it, so the shares within 0.3 eV of it may be off by 10 points.", "The rest of the states lies in shells that aren't named, such as most elements' outer s, or in no orbital, as between the atoms. At the conduction-band bottom it is so large that the named shells are a poor description. Most metals' empty p shells aren't projected on, so their neighbours' counts and shares take in part of that weight."]}, "run_times": {"this_property": ["Our DFT code, r²SCAN+rVV10 single point with density of states (8 atoms, 4×4×4 k-mesh, 9×9×9 k-mesh for the density of states): 8 s on 16 vCPUs (AMD EPYC)."]}}